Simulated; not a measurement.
{"formula": "Sr4Ir0.25Rh0.75O6", "space_group": "R-3c", "property": "random alloy", "of": {"alloy": "Sr4Ir1-xRhxO6", "x": 0.75}, "method": {"name": "r²SCAN on a special quasirandom cell of 88 atoms, at 0 K and without the entropy of mixing", "program": "The DFT code, and icet 4.0 for the arrangement", "known_error": "We have no test on such alloys, and in our tests on eight alloys of two metals, the mixing energy missed the measured or fitted one by 17 meV per atom on average, and by 48 in Cu–Au."}, "notes": ["In our tests two codes' mixing energies differed by up to 1.3 meV per atom, which here would be 0.08 eV in the interaction parameter.", "In our tests on metals, r²SCAN made strong magnets' moments 14% too large on average, and gave moments to many that have no magnetic order, which can also shift a mixing energy.", "Without a U, r²SCAN's gap in a compound with moments on an open d shell can be several times too narrow, or missing.", "The cell holds only 2 Ir atoms, so it is a rough stand-in for a random alloy.", "The distances are means over each shared site's 6 nearest atoms.", "The formation energy is relative to fcc Sr (ferromagnetic in r²SCAN, unlike the real metal; the moments lower that metal by about 8 meV per Sr atom), fcc Rh, fcc Ir and O₂ molecules."], "structure": {"cell": {"a": 9.736, "c": 11.847}, "sites": [["Sr", "6a", 0, 0, 0.25], ["Sr", "18e", 0.3672, 0, 0.25], [{"Ir": 0.25, "Rh": 0.75}, "6b", 0, 0, 0], ["O", "36f", 0.0269, 0.1844, 0.4009]], "relaxed_in": "r²SCAN", "starting_structure": "one between the relaxed Sr4IrO6 and Sr4RhO6, both begun in the structure of Sr4IrO6, which is a measured one from the Crystallography Open Database"}, "values": {"mixing_energy_meV_per_atom": -4.5, "interaction_parameter_eV_per_shared_site": -0.262, "formation_energy_eV_per_atom": -2.514, "net_spin_moment_μB_per_atom": 0.09, "mean_sizes_of_spin_moments_in_atomic_spheres_μB": {"Rh": 0.37, "Ir": 0.8, "O": 0.06}, "density_g_per_cm3": 5.86, "volume_Å3_per_atom": 14.74, "volume_above_vegards_law_percent": 0.0, "mean_nearest_neighbour_distances_Å": {"Ir–O": 2.0, "Rh–O": 2.07}}, "ground_state": {"method": "r²SCAN", "program": "dft", "energy_above_hull_meV_per_atom": 0}, "notes_on_the_results": {"notes": ["The cell has no gap in r²SCAN, so HSE06 wasn't run.", "The mixing energy takes the end members on the cell's own k-points, and would be −4.5 meV per atom with them on their usual meshes. In our tests on small cells of metals, the k-points left errors of up to 4 meV per atom in the mixing energy.", "The cell's spins were started in the ferromagnetic order that was found for Sr4RhO6, but any on Ir as they lie in Sr4IrO6. No other start was tried, so a lower state may exist, and a real alloy's spins may be disordered. The mixing energy is taken from each end member's own lowest state, which for Sr4IrO6 is ferromagnetic.", "Spin–orbit coupling is left out, though it is strong on Ir and Rh, and can change or remove the moments, and with them the order and any gap.", "The structure is the supercell's average, in Sr4IrO6's symmetry, and the atoms lie up to 0.06 Å from its sites. A learned potential took the relaxation's first steps, and DFT finished it."]}, "run_times": {"this_property": ["The learned potential PET-MAD, first guess at the structure, which DFT may not use, 2 runs (22 atoms): 10 s each on 4 vCPUs.", "r²SCAN single point, 3 runs (22 atoms): from 12 s (108 k-points, light settings) to 17 s (32 k-points, spin-polarised) on 4 vCPUs (AMD EPYC), summing to 41 s.", "r²SCAN single point, 25 runs (spin-polarised): from 5 s (22 atoms, 100 k-points, light settings) to 91 s (88 atoms, 32 k-points, light settings) on 16 vCPUs, summing to 12 min.", "r²SCAN relaxation, 7 runs (spin-polarised): from 15 s (22 atoms, 128 k-points, 5 steps) to 2.8 min (88 atoms, 24 k-points, 6 steps) on 16 vCPUs (AMD EPYC), summing to 7.5 min.", "r²SCAN single point with band energies, 3 runs (22 atoms, 128 k-points, spin-polarised): from 22 s (bands at 22 k-points) to 40 s (bands at 131 k-points) on 16 vCPUs (AMD EPYC), summing to 87 s.", "r²SCAN single point with band energies (22 atoms, 36 k-points, bands at 18 k-points, spin-polarised): 35 s on 4 vCPUs (Intel Xeon 6975P-C).", "r²SCAN+SOC single point with band energies, 2 runs (22 atoms, 36 k-points): 2.0 min (bands at 18 k-points) and 8.5 min (with a search for the band edges over many further k-points) on 16 vCPUs (AMD EPYC).", "r²SCAN single point, 3 runs (22 atoms): from 13 s (108 k-points, light settings) to 19 s (54 k-points, spin-polarised, light settings) on 4 vCPUs (AMD EPYC), summing to 47 s.", "r²SCAN single point, 24 runs (spin-polarised): from 9 s (22 atoms, 108 k-points, light settings) to 8.4 min (88 atoms, 48 k-points) on 16 vCPUs, summing to 19 min.", "r²SCAN single point (88 atoms, 96 k-points, spin-polarised): 7.3 min on 32 vCPUs (AMD EPYC).", "r²SCAN relaxation, 5 runs (spin-polarised): from 19 s (22 atoms, 128 k-points, 5 steps) to 12 min (88 atoms, 3×3×3 k-mesh, 5 steps) on 16 vCPUs, summing to 14 min.", "r²SCAN single point with band energies, 3 runs (22 atoms, 128 k-points, spin-polarised): from 25 s (bands at 11 k-points) to 49 s (bands at 130 k-points) on 16 vCPUs (AMD EPYC), summing to 1.7 min.", "The learned potential PET-OMat, relaxations of the shaken end members, with the choice of their supercell (88 atoms): 40 s on 4 vCPUs (AMD EPYC).", "icet and the learned potential PET-OMat, search for a special quasirandom structure, and its relaxation to start DFT from (88 atoms): 41 s on 4 vCPUs (AMD EPYC).", "Together these used 22 vCPU-hours.", "Of these, the runs added for a random alloy's supercell (methods run: a learned potential, r²SCAN) used 19 vCPU-hours.", "A calculation may also rest on runs that weren't added for it.", "Its runs, timed or not, include those on its pure end members."]}}